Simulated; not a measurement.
{"formula": "SrHfO3", "space_group": "Pm-3m", "property": "quasiparticle band gap", "method": {"name": "G₀W₀ from r²SCAN, without phonons or spin–orbit coupling, but for the values that name the coupling", "program": "dft", "known_error": "In our tests on 47 oxides of early transition metals, G₀W₀ from r²SCAN was nearly always too wide: by 0.3 eV on average against ten band gaps, and by 1.2 against 37 edges of absorption. With Ti, V or Cr that is probably partly because our basis is incomplete."}, "notes": ["For the gap with spin–orbit coupling, each band edge is moved as the coupling moves it in r²SCAN.", "Excitons absorb light below this gap: by some tens of meV in a covalent semiconductor, by up to several tenths of an eV in an oxide, and by 1 to 4 eV where molecular ions or separate groups, such as NO₂⁻ or VO₄³⁻, hold them.", "The DFT code gives the quasiparticle levels, and our own scripts extrapolate them in plane waves and k-points and interpolate them onto a denser mesh of k-points."], "caution": "The crystal's structure or ground state is in some doubt; see the notes after the results.", "structure": {"cell": {"a": 4.118}, "sites": [["Sr", "1a", 0, 0, 0], ["Hf", "1b", 0.5, 0.5, 0.5], ["O", "3c", 0, 0.5, 0.5]], "relaxed_in": "r²SCAN", "starting_structure": "a calculated one from the Materials Project"}, "values": {"band_gap_eV": 6.07, "gap_type": "indirect", "valence_top_at": "R", "conduction_bottom_at": "Γ", "least_direct_gap_eV": 6.38, "least_direct_gap_at": "Γ", "numerical_error_eV": 0.08, "quasiparticle_weight_at_valence_top": 0.77, "quasiparticle_weight_at_conduction_bottom": 0.84, "gap_between_the_same_states_in_r²SCAN_eV": 4.37, "gap_between_the_same_states_with_bare_exchange_eV": 14.2, "band_gap_with_spin_orbit_eV": 5.98, "least_direct_gap_with_spin_orbit_eV": 6.2}, "measured": ["Measured: band gap 6.1 eV (cubic perovskite).", "Measured on SrHfO3 (Pnma): band gap 6.1 eV (film, spectroscopic ellipsometry)."], "ground_state": {"method": "r²SCAN", "program": "dft", "energy_above_hull_meV_per_atom": 39, "band_gap_eV": 4.37, "band_gap_with_spin_orbit_eV": 4.28, "magnetic_order": "none"}, "notes_on_the_results": {"notes": ["On 128 k-points, with the screening and the empty bands cut off at 100 eV, G₀W₀'s gap is an unconverged 5.59 eV. Extrapolating the mesh, from 32 and 128 points, changes that by +0.01 eV. Extrapolating the basis, by runs with harder PAW files and cutoffs of up to 400 eV on a coarser mesh, and by a remainder that is fitted to higher cutoffs in small cells, changes it by +0.47 eV. The numerical error is about ±0.08 eV, mostly from the basis.", "The remaining notes are on the crystal's structure and ground state.", "The crystal lies 39 meV per atom above another structure of this formula, one from the Materials Project in space group Pnma."]}, "run_times": {"this_property": ["G₀W₀@r²SCAN quasiparticle energies with their ground state, 6 runs (5 atoms): from 7 s (2×2×2 k-mesh, 186 bands, 100 eV screening cutoff) to 48 s (2×2×2 k-mesh, 1,296 bands, 400 eV screening cutoff) on 4 vCPUs (AMD EPYC), summing to 1.9 min.", "r²SCAN single point with band energies (5 atoms, 128 k-points, bands at 10 k-points): 6 s on 4 vCPUs (AMD EPYC).", "r²SCAN+SOC single point with band energies (5 atoms, 128 k-points, with a search for the band edges over many further k-points): 11 s on 4 vCPUs (AMD EPYC).", "Together these used 8.7 vCPU-minutes."]}}